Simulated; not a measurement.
{"material": "amorphous Si₈₈N₁₂ at 2.424 g/cm³", "nominal_atomic_percent": {"N": 12.0, "Si": 88.0}, "how_its_cells_were_made": "Learned potentials (NEPs) cooled 6 melts of about 100 atoms (starting temperature 2500 to 3200 K) at 20 to 330 K/ps, at the stated density. Of several coolings of each, the amorphous one of lowest energy was annealed by the learned potential PET-MAD. The amorphous ones were 5 from NEP89 and 1 from the NEP fitted to PBEsol. VASP, in r²SCAN+rVV10 without spin, then relaxed each glass's atoms at 0 K. Springs hindered gas molecules from forming while it was hot. The density is an input. So fast a quench leaves far more dangling bonds than a real film has, and the composition may really crystallise or unmix.", "cell": "Number 2 of 6. One cell's values scatter about the glass's.", "atoms_in_the_cell": {"N": 12, "Si": 88}, "structure": {"method": "A learned potential's quench, last relaxed in r²SCAN+rVV10 by our DFT code.", "cubic_cell_side_angstrom": 12.183, "positions_angstrom": {"N": [[10.67, 9.45, 6.22], [9.66, 11.95, 5.43], [11.81, 9.15, 8.75], [2.59, 1.59, 1.08], [10.11, 7.15, 7.75], [0.77, 12.0, 11.77], [10.59, 11.67, 8.17], [2.09, 8.55, 4.7], [0.6, 7.54, 6.76], [1.61, 11.4, 2.08], [2.52, 9.99, 7.02], [2.87, 8.21, 10.93]], "Si": [[6.98, 10.0, 9.51], [2.54, 11.63, 3.56], [8.8, 5.06, 5.45], [1.09, 8.02, 3.4], [11.36, 8.31, 7.33], [2.4, 3.29, 1.49], [7.58, 10.7, 7.28], [10.7, 2.69, 3.44], [10.77, 7.2, 1.48], [3.31, 6.78, 7.61], [10.47, 6.27, 9.25], [6.48, 11.13, 3.35], [8.28, 7.86, 11.65], [2.36, 6.33, 2.24], [4.47, 11.04, 11.97], [4.49, 0.67, 6.71], [5.26, 2.05, 4.94], [6.88, 5.36, 3.87], [6.37, 7.61, 9.86], [6.77, 5.31, 10.43], [11.02, 4.82, 4.49], [1.84, 11.65, 10.4], [8.78, 7.02, 6.63], [8.85, 2.98, 6.48], [11.98, 4.59, 8.57], [4.83, 4.38, 4.75], [4.15, 10.53, 7.36], [8.52, 2.53, 2.63], [11.52, 2.09, 1.34], [4.0, 7.96, 2.03], [5.68, 4.08, 8.74], [3.93, 7.28, 9.85], [7.4, 2.55, 8.26], [8.62, 9.8, 3.21], [5.07, 5.44, 6.93], [1.4, 11.35, 7.09], [2.66, 4.47, 3.6], [1.16, 0.57, 1.08], [5.79, 0.87, 8.62], [0.83, 0.18, 5.04], [10.12, 11.32, 2.33], [7.91, 12.04, 5.28], [2.4, 1.27, 7.51], [9.68, 8.55, 5.01], [9.07, 4.82, 10.51], [7.86, 1.15, 11.51], [10.82, 0.35, 4.24], [4.21, 0.91, 0.98], [12.07, 10.85, 8.76], [2.12, 8.4, 6.4], [11.11, 7.08, 3.76], [11.15, 9.55, 1.16], [3.71, 4.92, 0.49], [11.48, 11.89, 10.86], [4.58, 2.38, 9.93], [7.69, 4.57, 1.84], [10.66, 1.05, 9.03], [0.87, 2.28, 6.1], [3.15, 9.14, 0.18], [11.12, 2.68, 7.39], [5.56, 9.23, 4.38], [1.06, 4.46, 5.33], [4.94, 11.08, 9.62], [7.58, 2.04, 4.71], [3.34, 9.45, 3.85], [1.19, 5.9, 7.18], [5.75, 2.18, 11.95], [9.4, 1.01, 1.08], [0.43, 3.88, 0.29], [5.94, 9.21, 6.62], [6.55, 10.58, 0.95], [1.27, 9.73, 1.6], [10.12, 9.82, 11.32], [6.6, 7.16, 7.49], [9.09, 5.89, 0.45], [2.89, 5.26, 10.53], [0.55, 6.2, 0.74], [6.07, 7.42, 3.02], [7.46, 8.53, 1.55], [4.65, 0.55, 3.26], [8.95, 2.45, 9.97], [5.98, 4.44, 0.29], [8.05, 11.01, 11.31], [1.19, 3.67, 10.23], [9.86, 10.89, 6.8], [11.59, 8.19, 10.19], [1.41, 7.18, 10.95], [2.37, 1.71, 9.77]]}}, "density": {"method": "It's an input.", "g_per_cm3": 2.42}, "pressure": {"method": "The static pressure at that density, in r²SCAN+rVV10 by our DFT code.", "known_error": "It was within 1.5 GPa of VASP's in 19 films. It depends on the quench, and isn't a prediction of a deposited film's stress.", "gpa": 0.4}, "thermal_conductivity": {"method": "Calculated by the harmonic theory of Allen and Feldman, in r²SCAN+rVV10 without spin, by our plane-wave PAW DFT code. That relaxed the cell's atoms again at its volume, to 0.003 eV/Å, and found its force constants by perturbation theory, at 500 eV and the k-point (¼, ¼, ¼). They were interpolated to 4×4×4 wavevectors. The long-ranged forces of the Born charges are left out in this cell, where the filled and empty levels at that k-point, which may be a defect's, lie within 0.5 eV, and the levels there are smeared by 0.05 eV. A mode's diffusivity sums its couplings to the others by the heat flux, and we gave that sum's delta function a Gaussian's standard deviation of 1.2 meV, which is four spacings of the lower half of the modes. The modes have Bose–Einstein statistics, and the structure is frozen at every temperature. Anharmonicity, the long free paths of sound waves, any electrons' heat and a film's interfaces are left out.", "known_error": "It failed its check, and can read far too low. For 17 films of silicon nitride, silicon and carbon at room temperature, it gave a median 0.7 of the measured value, and 0.4 to 1.0 for eight in ten. It told them apart no better than one constant does. Hydrogenated silicon came out at a third of the measured value, and a bulk diamond-like carbon at under a tenth. Three carbon films read 0.8 to 1.5 at room temperature, and 0.4 to 0.9 at 100 K.", "cautions": ["Some of these results are doubtful; see the notes after them."], "at_300_k_w_per_m_k": 0.789, "along_x_y_and_z_at_300_k_w_per_m_k": [0.773, 0.82, 0.774], "by_temperature_w_per_m_k": {"100 K": 0.462, "150 K": 0.616, "200 K": 0.704, "250 K": 0.756, "300 K": 0.789, "400 K": 0.825, "500 K": 0.844, "600 K": 0.854}, "notes_on_the_results": {"cautions": ["In this cell, halving or doubling the Gaussian changes the value at 100 K by 16%."]}}, "run_times": ["r²SCAN+rVV10 relaxation, perturbation theory and Allen–Feldman sums in our DFT code (100 atoms): 673 s on 16 vCPUs (AMD EPYC)."]}